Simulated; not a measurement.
{"material": "amorphous SiO₂/largely crystalline HfO₂ with an oxide layer of 75% Ti and 25% Mo", "family": "dipole layers between amorphous silica and largely crystalline hafnia", "design": {"dopant": "Ti", "codopant": "Mo", "share": 25}, "added_cations_1e14_per_cm2": {"Mo": 1.81, "Ti": 5.44}, "method": "Learned potentials made this structure. NEP89 quenched the two films, and PET-MAD relaxed them, and then, with every mass set to 25 u, melted the middle of the stack at 5000 K, held it at 3200 K for 4.5 ps, cooled it to 1400 K in 9 ps and then to 100 K, and relaxed it. r²SCAN at 500 eV (PAW, Γ point, dipole correction) then relaxed it for up to 12 steps, towards 0.12 eV/Å. Atoms tagged 0 stayed where the potentials put them, and those tagged 2 moved as one body. The undoped stacks' and crystalline oxides' values were calculated beforehand in the DFT code, with the same PAW files. A threshold shift is the vacuum step of a blank, which is the same stack with a layer of HfO₂, less this stack's.", "check_against_measurements": "This method missed its check: for six elements, differences between mean shifts were 0.32 V off, where 0.25 was allowed and predicting no change gives 0.44. That supports a large change's direction, and not its size. The other quantities are unchecked. No measured shift was compared for Mo. Measured with Ti alone, in other stacks: about +0.25 V for 1 nm of its oxide (Maeng et al., Applied Physics Letters 96, 082905, 2010).", "limits": "There is no silicon channel, gate metal or fixed charge, and the layer was put at the interface by hand. The potentials have no explicit long-range electrostatics. PET-MAD's energies favour large dipoles more than r²SCAN's do, so it probably exaggerates differences between layers. The slab's free faces can set its gap. The melt's height is fixed by an assumed volume for each oxide, which the added thickness mostly repeats.", "note": "This is one small glass. Its step scatters from glass to glass by 0.6 to 1.2 V, depending on the layer, so only the mean of many is a prediction. A state's shares are as the DFT code divides it among the atoms, and another division would give other shares.", "zero_of_the_shifts": "The blank only adds HfO₂ to HfO₂, which should shift nothing, yet its vacuum step lies 0.26 ± 0.05 V from that of the stack with no layer, for an unknown cause. So the zero of these shifts is unsure by about that much, and those from the blank were mostly more negative than the measured ones. This layer's mean shift is negative from the blank and positive from the stack with no layer, so the calculation doesn't show which way it moves a threshold.", "threshold_shift_of_all_cells_V": {"mean": -0.128, "standard_error": 0.061, "cells": 125, "mean_from_the_stack_with_no_layer": 0.131}, "r2SCAN": {"vacuum_step_hafnia_less_silica_eV": -1.215, "slab_gap_eV": 2.924, "highest_filled_state_shares": {"Si": 0.0, "O": 0.95, "Hf": 0.04, "Ti": 0.01, "Mo": 0.0}, "lowest_empty_state_shares": {"Si": 0.0, "O": 0.3, "Hf": 0.02, "Ti": 0.41, "Mo": 0.26}, "threshold_shift_V": -0.411, "largest_force_left_eV_per_angstrom": 0.091, "dopants": {"Mo": {"effective_coordination_number": 3.87, "oxygen_bond_angstrom": 1.763, "share_of_its_oxygens_on_Si": 0.12, "share_of_its_oxygens_on_Hf": 0.38}, "Ti": {"effective_coordination_number": 4.26, "oxygen_bond_angstrom": 1.873, "share_of_its_oxygens_on_Si": 0.2, "share_of_its_oxygens_on_Hf": 0.52}}, "Si_O_Si_bridges": 45, "oxygens_on_one_Si": 6, "O_O_bonds": 0}, "structure_from_the_learned_potentials": {"cell_angstrom": [10.5, 10.5, 30.0], "elements": "Si Si O O Si O O Si O Si Si Si O O O O Si Si O O O O Si O O O O O Si O Si O O O O O Si O Si O Si O O O O O O O O O Si O Si Si Si Si O Si O O O O O Si Si O O O O O O Si O O O O O O Hf O O O O O Hf O O Hf O Hf O O Hf O O O Hf Hf O Hf Hf O O Hf O O O O Hf Hf O Hf Hf Hf O O O O Hf O O O O O O O Hf O Hf Hf O O Hf O O O O Hf Hf Hf O Hf O O Ti Mo O O O Ti O Ti Mo O O O O O O O O Ti Ti O O O O O Ti O", "tags": "10011110111001011101001010100101101010011100011111101000111000010011101011221221211222222111112112122221121222212121111222111111212221212121112211111111111111111111111111", "positions_angstrom": [[6.921, 7.833, 13.546], [10.06, 7.42, 6.553], [2.42, 7.739, 7.691], [3.774, 7.756, 9.858], [2.212, 9.491, 13.181], [0.738, 3.543, 9.724], [4.003, 4.867, 10.141], [6.4, 3.985, 7.099], [5.359, 10.027, 10.567], [1.574, 1.628, 12.204], [6.613, 2.177, 11.898], [7.18, 6.887, 6.246], [9.618, 8.591, 7.604], [5.395, 1.24, 12.523], [2.889, 2.609, 8.615], [0.816, 9.152, 9.853], [10.183, 3.566, 10.968], [7.499, 4.091, 9.918], [6.654, 5.325, 6.156], [9.887, 4.967, 11.778], [2.307, 5.9, 5.895], [6.117, 7.909, 5.516], [4.561, 5.886, 13.391], [0.992, 3.598, 7.089], [2.708, 2.678, 12.676], [8.722, 7.001, 5.687], [9.749, 7.413, 10.955], [6.251, 1.048, 8.663], [8.091, 9.01, 7.969], [3.397, 5.598, 14.536], [3.432, 8.661, 8.541], [1.96, 0.852, 10.814], [7.025, 2.243, 15.743], [0.709, 1.144, 8.536], [8.794, 3.185, 10.253], [4.889, 4.062, 7.668], [8.822, 6.207, 11.518], [2.571, 5.163, 8.37], [4.986, 8.916, 6.141], [1.69, 6.548, 10.568], [1.521, 0.062, 9.466], [1.374, 8.481, 12.263], [0.806, 8.001, 5.648], [0.138, 6.085, 7.313], [6.625, 2.439, 6.518], [6.317, 9.13, 12.772], [7.45, 1.017, 11.085], [7.91, 6.861, 12.691], [1.462, 0.422, 13.301], [7.728, 5.598, 10.48], [3.322, 6.338, 10.545], [2.778, 10.134, 8.534], [0.789, 7.876, 10.883], [1.266, 2.675, 8.424], [3.678, 4.028, 8.735], [6.469, 0.862, 7.038], [3.88, 6.459, 12.073], [5.192, 10.138, 12.186], [6.294, 3.299, 10.711], [7.447, 4.266, 8.298], [7.717, 10.283, 6.982], [4.834, 8.659, 7.747], [3.55, 8.438, 5.454], [6.729, 0.14, 9.928], [1.484, 5.181, 7.144], [7.299, 7.582, 7.732], [0.176, 2.428, 12.017], [7.787, 9.503, 9.47], [7.306, 2.928, 13.146], [5.354, 0.035, 6.113], [3.735, 9.683, 12.697], [2.321, 7.546, 6.076], [2.798, 9.71, 18.952], [3.215, 4.466, 17.411], [3.677, 4.346, 24.495], [6.122, 7.84, 24.542], [4.945, 0.727, 20.733], [6.442, 6.089, 22.73], [7.559, 0.841, 23.01], [10.315, 7.747, 14.549], [3.721, 6.085, 22.534], [9.955, 4.426, 17.055], [7.854, 4.809, 15.241], [8.976, 9.588, 22.534], [7.559, 4.34, 23.016], [8.93, 7.841, 24.491], [3.676, 0.841, 24.486], [2.31, 7.838, 23.012], [6.117, 0.836, 24.535], [0.77, 1.483, 19.478], [7.971, 4.382, 20.947], [7.832, 0.73, 20.85], [8.783, 9.486, 20.309], [5.686, 3.426, 20.066], [8.923, 0.843, 24.487], [7.394, 3.805, 18.066], [1.176, 4.74, 17.975], [10.224, 6.088, 24.119], [10.193, 7.812, 20.291], [2.31, 4.34, 23.016], [4.975, 9.586, 24.114], [6.441, 2.591, 22.728], [1.196, 9.589, 22.732], [3.936, 6.072, 16.493], [0.219, 5.038, 19.671], [6.121, 4.336, 24.546], [2.943, 4.3, 20.724], [8.969, 2.594, 22.534], [4.972, 6.087, 24.122], [2.307, 0.84, 23.015], [3.72, 2.596, 22.536], [9.186, 5.966, 20.436], [7.562, 7.838, 23.016], [5.403, 3.959, 18.093], [1.191, 6.088, 22.725], [0.039, 10.153, 19.428], [7.662, 8.376, 14.834], [6.524, 7.33, 17.043], [7.72, 2.634, 19.981], [8.928, 4.346, 24.492], [3.723, 9.586, 22.53], [1.19, 2.589, 22.725], [2.236, 1.223, 20.807], [2.498, 7.946, 20.871], [5.036, 7.602, 20.628], [9.637, 2.429, 19.615], [1.255, 8.349, 19.192], [5.615, 6.935, 13.998], [10.222, 9.588, 24.121], [3.552, 6.176, 20.321], [0.872, 7.836, 24.542], [0.866, 0.84, 24.544], [4.972, 2.589, 24.121], [1.591, 6.173, 16.251], [0.87, 4.336, 24.542], [5.266, 9.244, 18.72], [3.679, 7.839, 24.484], [4.0, 2.399, 20.446], [10.221, 2.589, 24.119], [6.476, 7.508, 19.109], [7.018, 1.293, 18.378], [4.165, 9.455, 20.464], [6.446, 9.587, 22.722], [8.969, 6.091, 22.534], [8.405, 5.212, 17.042], [7.025, 0.772, 16.712], [8.447, 10.306, 16.392], [9.216, 6.934, 16.727], [2.888, 0.496, 16.633], [8.009, 8.247, 16.622], [4.354, 2.566, 15.346], [4.011, 9.659, 17.366], [1.051, 7.805, 15.678], [4.945, 5.887, 18.737], [2.192, 6.543, 18.775], [5.564, 10.324, 16.332], [4.204, 2.292, 18.286], [1.514, 2.651, 18.062], [7.948, 8.934, 18.56], [7.689, 7.81, 20.878], [5.141, 4.366, 13.383], [2.995, 2.265, 16.722], [6.582, 3.772, 14.655], [1.968, 3.17, 15.372], [2.266, 8.765, 14.654], [0.696, 8.705, 17.186], [8.003, 6.12, 18.855], [3.626, 8.056, 16.744], [3.286, 3.476, 14.219], [5.498, 4.826, 16.207]]}, "structure_after_r2SCAN": {"cell_angstrom": [10.5, 10.5, 30.0], "elements": "Si Si O O Si O O Si O Si Si Si O O O O Si Si O O O O Si O O O O O Si O Si O O O O O Si O Si O Si O O O O O O O O O Si O Si Si Si Si O Si O O O O O Si Si O O O O O O Si O O O O O O Hf O O O O O Hf O O Hf O Hf O O Hf O O O Hf Hf O Hf Hf O O Hf O O O O Hf Hf O Hf Hf Hf O O O O Hf O O O O O O O Hf O Hf Hf O O Hf O O O O Hf Hf Hf O Hf O O Ti Mo O O O Ti O Ti Mo O O O O O O O O Ti Ti O O O O O Ti O", "tags": "10011110111001011101001010100101101010011100011111101000111000010011101011221221211222222111112112122221121222212121111222111111212221212121112211111111111111111111111111", "positions_angstrom": [[6.936, 7.836, 13.491], [10.06, 7.42, 6.553], [2.42, 7.739, 7.691], [3.782, 7.741, 9.861], [2.166, 9.46, 13.172], [0.734, 3.546, 9.719], [4.005, 4.864, 10.137], [6.4, 3.985, 7.099], [5.336, 9.969, 10.509], [1.588, 1.635, 12.209], [6.565, 2.112, 11.871], [7.18, 6.887, 6.246], [9.618, 8.591, 7.604], [5.312, 1.189, 12.442], [2.889, 2.609, 8.615], [0.834, 9.165, 9.858], [10.181, 3.557, 10.965], [7.494, 4.063, 9.92], [6.654, 5.325, 6.156], [9.886, 4.964, 11.758], [2.307, 5.9, 5.895], [6.117, 7.909, 5.516], [4.621, 5.819, 13.411], [0.992, 3.598, 7.089], [2.705, 2.696, 12.715], [8.722, 7.001, 5.687], [9.743, 7.381, 10.83], [6.251, 1.048, 8.663], [8.091, 9.01, 7.969], [3.552, 5.561, 14.65], [3.432, 8.661, 8.541], [1.982, 0.885, 10.806], [6.999, 2.046, 15.793], [0.709, 1.144, 8.536], [8.791, 3.161, 10.255], [4.889, 4.062, 7.668], [8.834, 6.206, 11.474], [2.571, 5.163, 8.37], [4.986, 8.916, 6.141], [1.704, 6.557, 10.589], [1.532, 0.077, 9.472], [1.26, 8.476, 12.285], [0.806, 8.001, 5.648], [0.138, 6.085, 7.313], [6.625, 2.439, 6.518], [6.283, 9.114, 12.734], [7.422, 0.97, 11.071], [7.985, 6.925, 12.652], [1.479, 0.424, 13.292], [7.703, 5.567, 10.498], [3.33, 6.332, 10.572], [2.778, 10.134, 8.534], [0.775, 7.876, 10.866], [1.266, 2.675, 8.424], [3.678, 4.028, 8.735], [6.469, 0.862, 7.038], [3.862, 6.377, 12.12], [5.132, 10.083, 12.124], [6.285, 3.267, 10.706], [7.447, 4.266, 8.298], [7.717, 10.283, 6.982], [4.834, 8.659, 7.747], [3.55, 8.438, 5.454], [6.709, 0.105, 9.91], [1.484, 5.181, 7.144], [7.299, 7.582, 7.732], [0.189, 2.433, 12.016], [7.787, 9.487, 9.468], [7.291, 2.759, 13.15], [5.354, 0.035, 6.113], [3.675, 9.597, 12.601], [2.321, 7.546, 6.076], [2.586, 9.578, 18.937], [3.389, 4.315, 17.417], [3.591, 4.139, 24.523], [6.036, 7.633, 24.571], [4.89, 0.515, 20.801], [6.356, 5.881, 22.759], [7.473, 0.634, 23.039], [10.464, 7.328, 14.68], [3.635, 5.878, 22.562], [10.036, 4.31, 16.959], [7.974, 4.506, 15.176], [8.89, 9.381, 22.562], [7.474, 4.132, 23.045], [8.844, 7.634, 24.52], [3.59, 0.634, 24.514], [2.225, 7.63, 23.04], [6.032, 0.629, 24.564], [0.911, 1.117, 19.349], [7.983, 4.156, 20.974], [7.795, 0.522, 20.885], [8.701, 9.28, 20.32], [5.753, 3.189, 20.139], [8.838, 0.636, 24.515], [7.549, 3.528, 18.151], [1.235, 4.575, 17.951], [10.138, 5.881, 24.148], [10.077, 7.616, 20.335], [2.225, 4.133, 23.045], [4.89, 9.379, 24.142], [6.355, 2.384, 22.756], [1.11, 9.382, 22.761], [4.195, 5.999, 16.627], [0.069, 4.977, 19.52], [6.035, 4.128, 24.574], [2.918, 4.096, 20.725], [8.884, 2.387, 22.562], [4.887, 5.88, 24.15], [2.222, 0.633, 23.043], [3.634, 2.389, 22.564], [9.033, 5.797, 20.406], [7.476, 7.631, 23.044], [5.519, 3.762, 18.203], [1.106, 5.881, 22.753], [-0.069, 9.886, 19.404], [7.602, 8.359, 14.832], [6.106, 7.265, 17.046], [7.903, 2.399, 20.022], [8.842, 4.139, 24.52], [3.638, 9.379, 22.558], [1.105, 2.382, 22.753], [2.236, 0.964, 20.81], [2.374, 7.757, 20.9], [4.907, 7.488, 20.687], [9.821, 2.097, 19.688], [1.14, 8.093, 19.221], [5.695, 6.874, 13.944], [10.137, 9.381, 24.15], [3.492, 5.99, 20.377], [0.786, 7.629, 24.57], [0.781, 0.633, 24.572], [4.887, 2.382, 24.149], [1.72, 5.96, 16.323], [0.785, 4.129, 24.57], [5.063, 9.088, 18.766], [3.594, 7.632, 24.513], [4.046, 2.229, 20.507], [10.136, 2.382, 24.147], [6.328, 7.348, 19.18], [7.008, 1.11, 18.462], [3.971, 9.33, 20.484], [6.361, 9.38, 22.751], [8.884, 5.884, 22.562], [8.397, 4.904, 17.005], [6.993, 0.588, 16.794], [8.406, 10.124, 16.481], [8.812, 6.709, 16.686], [2.879, 0.436, 16.688], [7.72, 8.072, 16.628], [4.404, 2.513, 15.341], [3.905, 9.524, 17.363], [1.248, 7.589, 15.714], [4.941, 5.683, 18.852], [2.203, 6.335, 18.826], [5.528, 10.132, 16.409], [4.273, 2.133, 18.325], [1.598, 2.528, 18.092], [7.77, 8.742, 18.576], [7.583, 7.61, 20.896], [5.195, 4.299, 13.41], [3.076, 2.223, 16.755], [6.603, 3.572, 14.674], [2.016, 3.148, 15.449], [2.25, 8.764, 14.638], [0.606, 8.333, 17.212], [7.788, 5.931, 18.855], [3.438, 7.929, 16.718], [3.306, 3.464, 14.272], [5.745, 4.686, 16.349]]}, "run_times": ["melt and quench of 2 cells with the learned potential PET-MAD, 64 runs (170 atoms): 2,052 to 5,872 s each on 4 vCPUs (AMD EPYC, Intel Xeon).", "r²SCAN relaxation, 127 runs (170 atoms): 117 to 719 s each on 16 vCPUs (AMD EPYC, Intel Xeon).", "HSE06 single point, 4 runs (170 atoms): 478 to 1,026 s each on 16 vCPUs (AMD EPYC, Intel Xeon)."]}